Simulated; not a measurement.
{"formula": "Ca2HgUS6", "space_group": "R3", "property": "spin–orbit splittings at the band edges", "method": {"name": "r²SCAN with spin–orbit coupling", "program": "dft", "known_error": "In our tests on 11 semiconductors with no atom heavier than tellurium, r²SCAN's split-off energies were typically 5% under the measured ones (in Carrier and Wei, arXiv:cond-mat/0403409), while its gaps are usually too narrow, and its spin splittings have had only one test against measurement (Sakano et al., arXiv:1205.3005)."}, "notes": ["The bands, and so the gap, were made self-consistent with spin–orbit coupling, with no atom moved.", "Coordinates of k are in the reciprocal axes of the conventional cell.", "The remaining notes are on the crystal's structure and ground state.", "The gap in r²SCAN+rVV10 is typically 20 to 30% too narrow, by our tests.", "With spin–orbit coupling a gap in r²SCAN+rVV10 is usually too narrow, so it needn't be nearer the real one than the gap without."], "values": {"r²SCAN_gap_without_the_coupling_eV": 1.28, "r²SCAN_gap_with_the_coupling_eV": 1.09, "valence_top_at": "near k = (0, 0, 0.75)", "conduction_bottom_at": "near k = (0.28, 0.33, 0.44)", "valence_spin_splitting_meV": 4, "conduction_spin_splitting_meV": 66}, "structure": {"cell": {"a": 6.877, "c": 18.718}, "sites": [["Ca", "3a", 0, 0, 0], ["Ca", "3a", 0, 0, 0.4796], ["Hg", "3a", 0, 0, 0.2256], ["U", "3a", 0, 0, 0.7988], ["S", "9b", 0.0428, 0.3495, 0.3936], ["S", "9b", 0.0433, 0.6736, 0.5567]], "relaxed_in": "r²SCAN+rVV10", "starting_structure": "a calculated one from the Alexandria database"}, "ground_state": {"method": "r²SCAN+rVV10", "program": "dft", "energy_above_hull_meV_per_atom": 136, "magnetic_order": "none"}, "notes_on_the_results": {"notes": ["Without the coupling, the conduction edge at the zone-boundary point k = (0.5, 0, 0.5) has three levels within 407 meV. With it, the second pair of levels there lies 421 meV higher than the first, and the third 622 meV higher. The closest fit to one threefold level has a split-off energy of 411 meV. That doesn't count as a value, since they may be unrelated f levels of U.", "Without the coupling, the valence edge isn't a threefold level that lies clear of the other bands, so it gets no split-off energy.", "Spins at the valence edge: the band's two branches lie 3.6 meV apart. The edge is a valley away from the k-points at which time reversal makes them meet, so it has no linear coefficient. Of such points the band comes nearest to the edge at the zone-boundary point k = (0, 0, 1.5), 78 meV lower, near which its branches part by 2αk, with α of 0.58 eV Å along [0 0 1] and next to nothing across it.", "Spins at the conduction edge: the band's two branches lie 66 meV apart. The edge is a valley away from the k-points at which time reversal makes them meet, so it has no linear coefficient. Of such points the band comes nearest to the edge at the zone-boundary point k = (0, 0, 1.5), 7.6 meV higher, near which its branches part by 2αk, with α of 0.07 eV Å along [0 0 1] and 0.06 across it."]}, "run_times": {"this_property": ["r²SCAN single point, 2 runs (10 atoms): 16 s (50 k-points) and 40 s (196 k-points) on 4 vCPUs (Intel Xeon).", "r²SCAN single point with band energies, 3 runs (10 atoms, 50 k-points): from 19 s (bands at 15 k-points) to 39 s (bands at 42 k-points) on 4 vCPUs (Intel Xeon), summing to 77 s.", "r²SCAN+SOC single point with band energies (10 atoms, 50 k-points, with a search for the band edges over many further k-points): 34 s on 16 vCPUs (Intel Xeon).", "Together these used 18 vCPU-minutes."]}}